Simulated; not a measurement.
{"formula": "La2Pt4GaSn3", "space_group": "P-4m2", "property": "Bader charges", "method": {"name": "r²SCAN, with Bader's analysis of the density", "program": "our DFT code", "known_error": "In our tests on over 100 crystals, our DFT code's and VASP's mean charges of an element differed by 0.01 e in the median, and by about 0.3 e at most, in perchlorates, where our DFT code's match a calculation with all the electrons."}, "notes": ["Sites are numbered by element in the order of the structure's list, and are given only where an element's atoms differ by 0.05 e or more.", "A Bader charge is not an oxidation state: in a salt it's usually smaller, and in an alloy it also counts how the atoms share the space.", "Our own script averages the atoms' charges, and gives any maximum of the density on a bond between two like atoms of a non-metal or metalloid to those atoms.", "Electrons between the atoms, as in an electride, count as an atom's unless the density has a maximum there.", "The values leave out spin–orbit coupling."], "values": {"mean_charges_e": {"La": 1.66, "Pt": -1.31, "Ga": 0.39, "Sn": 0.51}, "charges_of_unlike_sites_e": {"Pt1": -1.09, "Pt2": -1.09, "Pt3": -1.53}, "mean_basin_volumes_Å3": {"La": 22.6, "Pt": 25.3, "Ga": 15.6, "Sn": 19.3}}, "structure": {"cell": {"a": 4.561, "c": 10.577}, "sites": [["La", "2g", 0, 0.5, 0.2541], ["Pt", "1a", 0, 0, 0], ["Pt", "1b", 0.5, 0.5, 0], ["Pt", "2g", 0, 0.5, 0.6227], ["Ga", "1c", 0.5, 0.5, 0.5], ["Sn", "1d", 0, 0, 0.5], ["Sn", "2g", 0, 0.5, 0.8695]], "relaxed_in": "r²SCAN", "starting_structure": "a calculated one from the Alexandria database"}, "ground_state": {"method": "r²SCAN", "program": "our DFT code", "energy_above_hull_meV_per_atom": 21, "magnetic_order": "none"}, "run_times": {"this_property": ["Our DFT code, r²SCAN single point with Bader charges (10 atoms, 384 k-points): 45 s on 4 vCPUs (AMD EPYC)."]}}